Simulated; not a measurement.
{"formula": "FrRbTe", "space_group": "Pnma", "property": "electric field gradients and quadrupole couplings", "method": {"name": "r²SCAN+rVV10", "program": "dft", "known_error": "In our tests on 74 crystals, 83 quadrupole couplings of various elements lay typically 10% from the measured ones, and within 25% four times in five, though small ones can be far off."}, "notes": ["The gradients are for atoms at rest. Vzz is the tensor's principal value of largest size. A coupling is the size of eQVzz/h, for the isotope's tabulated quadrupole moment Q (Stone, IAEA, INDC(NDS)-0833, 2021).", "Spin–orbit coupling is left out, which can move the gradients at and beside Te. In our tests it moved some heavy elements' by next to nothing, and Bi's in Bi₂Se₃ by over half.", "We haven't compared a gradient at Fr with measurement, so the known error doesn't cover it.", "The remaining notes are on the crystal's structure and ground state.", "Nearly all the compounds of Fr from which the hull is built are copies of like elements' compounds, so a missing competing phase is likelier than usual.", "The gap in r²SCAN+rVV10 is typically 20 to 30% too narrow, by our tests.", "With spin–orbit coupling a gap in r²SCAN+rVV10 is usually too narrow, so it needn't be nearer the real one than the gap without."], "caution": "Some of these results are doubtful; see the notes after them.", "values": {"sites": {"Fr": {"Vzz_1e21_V_per_m2": 9.4, "asymmetry": 0.45}, "Rb": {"Vzz_1e21_V_per_m2": 1.52, "asymmetry": 0.95, "Vzz_axis": "along a (towards a neighbouring Te)", "isotope": "87Rb", "quadrupole_coupling_size_MHz": 4.9, "highest_NQR_line_MHz": 2.79}, "Te": {"Vzz_1e21_V_per_m2": 1.07, "asymmetry": 0.28}}}, "structure": {"cell": {"a": 9.287, "b": 5.838, "c": 10.78}, "sites": [["Fr", "4c", 0.0183, 0.25, 0.1911], ["Rb", "4c", 0.1553, 0.25, 0.5775], ["Te", "4c", 0.2646, 0.25, 0.8968]], "relaxed_in": "r²SCAN+rVV10", "starting_structure": "a guess, made by putting other elements into another crystal's structure, with its cell estimated from like compounds, by learned potentials and a fit to DFT's volumes"}, "ground_state": {"method": "r²SCAN+rVV10", "program": "dft", "energy_above_hull_meV_per_atom": 0, "magnetic_order": "none"}, "notes_on_the_results": {"notes": ["Where the asymmetry is near 1, Vzz's sign and axis say little."]}, "run_times": {"this_property": ["r²SCAN+rVV10 single point with electric field gradients (12 atoms, 72 k-points): 56 s on 4 vCPUs (Intel Xeon)."]}}